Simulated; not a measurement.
{"formula": "Ba2PbIrO6", "space_group": "C2/m", "property": "refractive index and optical absorption", "method": {"name": "r²SCAN by independent particles, moved to HSE06's gap, without excitons, local fields, phonons or spin–orbit coupling", "program": "dft", "known_error": "We have no test on magnets, and in our tests on 54 other crystals with direct gaps over 1.2 eV, it missed the refractive index measured below the gap by 3% on average."}, "notes": ["Spin–orbit coupling, which is left out, may change the gap and this spectrum.", "The onsets share the error of HSE06's gap. In our one test on a magnet of a 4d or 5d metal HSE06's gap was about 2 eV wider than the measured one, and in 44 magnetic insulators of 3d metals it missed by 0.7 eV on average.", "The remaining notes are on the crystal's structure and ground state.", "The ground state's two gaps alone don't show whether spin–orbit coupling has inverted the bands.", "With spin–orbit coupling a gap in r²SCAN is usually too narrow, unless the bands are inverted, so it needn't be nearer the real one than the gap without.", "The magnetic orders were compared without spin–orbit coupling, which is strong on Ir, and can change which is lowest.", "r²SCAN can choose the wrong magnetic order, or give one to a crystal that really has none."], "caution": "Some of these results are doubtful; see the notes after them.", "structure": {"cell": {"a": 10.423, "b": 6.004, "c": 6.185, "beta": 124.68}, "sites": [["Ba", "4i", 0.2459, 0, 0.7393], ["Pb", "2a", 0, 0, 0], ["Ir", "2d", 0, 0.5, 0.5], ["O", "4i", 0.2816, 0, 0.2068], ["O", "8j", 0.0432, 0.2726, 0.327]], "relaxed_in": "r²SCAN", "starting_structure": "a calculated one, made by putting other elements into a structure from the Materials Project or the Crystallography Open Database and relaxing it with the learned potential PET-OMat"}, "values": {"refractive_index_at_long_wavelengths": 2.92, "electronic_permittivity": 8.54, "refractive_index_at_589_nm": 2.14, "refractive_index_at_589_nm_by_polarisation": {"perpendicular to the bc plane": 1.77, "along b": 2.2, "along c": 2.43}, "birefringence_at_long_wavelengths": 0.146, "birefringence_at_589_nm": 0.669, "abbe_number": null, "onset_of_direct_absorption_at_1_per_μm_eV": 1.0, "onset_above_band_gap_eV": 0.11, "onset_of_direct_absorption_at_10_per_μm_eV": 1.29, "direct_absorption_at_589_nm_per_μm": 8.9, "efficiency_of_an_ideal_solar_cell_0.5_μm_thick_by_direct_absorption_percent": 27.4}, "ground_state": {"method": "r²SCAN", "program": "dft", "energy_above_hull_meV_per_atom": 32, "magnetic_order": "antiferromagnetic"}, "notes_on_the_results": {"notes": ["Every transition is moved up by 0.52 eV, which makes the least direct gap 0.92 eV, as in HSE06. The band gap in HSE06 is 0.89 eV, and without phonons nothing is absorbed between the two.", "The transition across r²SCAN's least direct gap is weak: its Kane energy 2|p|²/m is 0.33 eV, as a mean over polarisations. The first transition at that point whose mean Kane energy is 1 eV or more lies 1.92 eV higher.", "Some polarisation reaches 1 per μm at 0.94 eV, and at 1.03 eV all of them do, a spread of 0.10 eV. The first polarisation lies at 10° from a and the last along b, 90° apart.", "Up to 8 eV, the mean ε₂, smoothed by 0.1 eV, has peaks of 8.2 at 1.6 eV, 8.1 at 3.2 eV, 4.9 at 5.5 eV and 4.6 at 7.2 eV.", "Light of 589 nm lies above the direct gap, so the index there is the real part of a complex one, which we haven't tested and which can change fast with the wavelength. The mean index rises by 0.4264 from 656 to 486 nm, for an Abbe number of 2.7, which doesn't count, since the crystal absorbs at or near those wavelengths.", "Sunlight (AM1.5G) offers 52.1 mA/cm² above the band gap of 0.89 eV, of which a film 500 nm thick on a mirror, with no reflection at its front, absorbs 49.0. With only the radiative loss of a perfect absorber with that gap, a film's efficiency would be 27.4%. That is as uncertain as the absorption near the edge.", "The shift exceeds the gap that it corrects, so the strength of the absorption near the edge is uncertain. Where that absorption is strong, the index is uncertain too, even at long wavelengths. In a magnet one shift for all transitions is crude, and those within an ion's own shell, which colour many such crystals, are missing. With Pb, spin–orbit coupling could lower the edge by anything from almost nothing to about 1.2 eV, and no value from this spectrum is corrected for that. If p, d or f levels of Pb and Ir form a band edge, spin–orbit coupling mixes them, which can brighten a weak or forbidden transition, though not one that parity forbids, and can shrink the spread between polarisations.", "HSE06 can hold up moments and open a false gap in a compound of a 4d or 5d metal that is really a metal, as many ruthenates and molybdates are.", "The remaining notes are on the crystal's structure and ground state.", "Without a U, the gap in r²SCAN of a compound with moments on an open d shell can be several times too narrow."]}, "run_times": {"this_property": ["HSE06 single point with band energies (20 atoms, 24 k-points, bands at 5 k-points, spin-polarised): 69 s on 16 vCPUs (Intel Xeon).", "PBEsol+U single point (20 atoms, 8 k-points, spin-polarised): 12 s on 4 vCPUs (Intel Xeon).", "HSE06 single point (20 atoms, 24 k-points, spin-polarised): 42 s on 16 vCPUs (Intel Xeon).", "r²SCAN single point with independent-particle optics (20 atoms, 108 k-points, 183 bands, k·p interpolation between the k-points, spin-polarised): 90 s on 16 vCPUs (Intel Xeon).", "r²SCAN single point with independent-particle optics (20 atoms, 108 k-points, 1 k-point for the optics, 54 empty bands, spin-polarised): 60 s on 16 vCPUs (Intel Xeon).", "Together these used 70 vCPU-minutes."]}}